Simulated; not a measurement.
{"formula": "FeGaO3", "space_group": "Pna2_1", "property": "piezoelectric response", "method": {"name": "r²SCAN+U (U = 2.5 eV on Fe), from the Berry phases and stresses of strained cells, the Born charges and the vibrations at Γ, at 0 K, with those charges from Berry phases, and with the electronic permittivity in HSE06, in its magnetic order", "program": "dft", "known_error": "In our tests of r²SCAN on three crystals like wurtzite, d₃₃ was 2 to 20% from the measured one, and a soft crystal's coefficients, or those whose electrons' and atoms' parts largely cancel, can be much further off; none of those tests was on a magnet."}, "notes": ["Perturbation theory here doesn't take r²SCAN with spin, so the electronic permittivity, on which k² and g rest in part, is HSE06's. In our tests HSE06's electronic permittivity was 5% below the measured one in MnO, and 7 to 25% below PBEsol+U's in four oxides.", "The coefficients are the independent ones of one domain, in Voigt's notation, with x along a and y in the plane of a and b. e is for a held strain, and d for a free crystal. Both change sign in the inverted crystal.", "The remaining notes are on the crystal's structure and ground state.", "In our tests on oxides, the gap in r²SCAN with a U missed measured ones by 0.5 eV on average, and was about as often too wide as too narrow.", "r²SCAN+U can choose the wrong magnetic order, or give one to a crystal that really has none."], "values": {"largest_longitudinal_e_C_per_m2": 0.63, "largest_longitudinal_d_pC_per_N": 4.0, "largest_shear_d_pC_per_N": 6.2, "size_of_hydrostatic_d_pC_per_N": 0.6, "largest_longitudinal_g_mV_m_per_N": 26.2, "largest_thickness_coupling_k2_percent": 1.0, "largest_shear_thickness_coupling_k2_percent": 1.5, "largest_clamped_film_e31f_C_per_m2": 0.72, "largest_harvesting_figure_GPa": 3.5, "e_C_per_m2": {"e15": -0.39, "e24": -0.09, "e31": -0.01, "e32": 0.4, "e33": -0.63}, "d_pC_per_N": {"d15": -6.2, "d24": -1.2, "d31": 0.1, "d32": 3.3, "d33": -3.9}, "elastic_constants_GPa": {"C11": 318, "C12": 150, "C13": 135, "C22": 288, "C23": 142, "C33": 281, "C44": 78.0, "C55": 62.7, "C66": 93.0}}, "structure": {"cell": {"a": 5.088, "b": 8.731, "c": 9.418}, "sites": [["Fe", "4a", 0.1717, 0.0318, 0], ["Fe", "4a", 0.1859, 0.3476, 0.2134], ["Ga", "4a", 0.1733, 0.3472, 0.7957], ["Ga", "4a", 0.1835, 0.6612, 0.9887], ["O", "4a", 0.0124, 0.1693, 0.8563], ["O", "4a", 0.0143, 0.4885, 0.3647], ["O", "4a", 0.0184, 0.8219, 0.872], ["O", "4a", 0.1544, 0.3376, 0.5986], ["O", "4a", 0.159, 0.6685, 0.6239], ["O", "4a", 0.1591, 0.0004, 0.5948]], "relaxed_in": "r²SCAN+U (U = 2.5 eV on Fe)", "starting_structure": "a calculated one from the Materials Project"}, "ground_state": {"method": "r²SCAN+U", "program": "dft", "energy_above_hull_meV_per_atom": 10, "magnetic_order": "ferrimagnetic"}, "notes_on_the_results": {"notes": ["The longitudinal e is largest in size along c, at −0.63 C/m². Of that, +0.13 comes from the electrons with the atoms held, and −0.76 from the atoms' shifts, to which the vibration at 212 cm⁻¹ (67% O, 21% Ga and 13% Fe, by kinetic energy) gives −0.42.", "A plate's most nearly longitudinal thickness vibration has a coupling k² of up to 1.0%, with the plate's normal along c. Along it, the static permittivity with the cell held is 16.6, and the stiffness against stretching is 281 GPa. A shear thickness vibration's k² is up to 1.5%, with the normal along a. Its motion is along (x, y, z) = (0.00, 0.00, 1.00), with an e of 0.39 C/m² in size and a stiffness at zero field of 62.7 GPa. The static permittivity along that normal is 18.4.", "In a film that its substrate holds in the plane, the transverse coefficient e₃₁,f, which is the charge on its faces for a stretch in the plane, is up to 0.72 C/m² in size, with the film's normal along c. With that normal, e₃₁,f is +0.72 C/m² for a stretch along (x, y, z) = (0.00, 1.00, 0.00), against +0.29 for one across that. Of the +0.72, −0.11 comes from the electrons with the atoms held, and +0.83 from the atoms' shifts, to which the vibration at 212 cm⁻¹ (67% O, 21% Ga and 13% Fe, by kinetic energy) gives +0.79. The harvesting figure e₃₁,f²/ε is up to 3.5 GPa, with the normal along c, where the film's relative permittivity is 16.8.", "In size, the largest longitudinal d is 4.0 pC/N, along c. The largest voltage coefficient g of a plate with electrodes on its faces, which is d over the free crystal's permittivity, both along its normal, is 26.2 mV m/N, along c. The largest shear coefficient of any cut is 6.2 pC/N in size, with the field along a, and the shear in a plane that contains the field. The hydrostatic coefficient, which is the polarisation that an equal pressure on all sides gives, is 0.6 pC/N in size. For a field along the polar axis, in whichever sense gives the larger result, the least of the three principal strain coefficients is −3.3 pC/N.", "For comparison, the crystal was relaxed again and calculated wholly in PBEsol, with a U of 3.5 eV on Fe. Its volume there is the same. Its gap on the k-mesh is then 1.97 eV. That gives a largest longitudinal e of 0.61 C/m² and d of 4.5 pC/N. That relaxation, and any run in PBEsol with phonons or Berry phases, count in this record's times, but not in its values.", "The remaining notes are on the crystal's structure and ground state.", "Its opposed Fe moments are equal, as in an antiferromagnet, and it counts as ferrimagnetic only because no symmetry relates their sites."]}, "run_times": {"this_property": ["r²SCAN+U finite-difference Γ-point phonons with their ground state (40 atoms, 54 k-points, spin-polarised): 48 min on 16 vCPUs (Intel Xeon).", "r²SCAN+U single point with Berry-phase polarisation, 68 runs (40 atoms, spin-polarised): from 26 s (45 k-points) to 2.5 min (72 k-points) on 16 vCPUs, summing to 1.7 h.", "HSE06 single point (40 atoms, 12 k-points, spin-polarised): 97 s on 16 vCPUs (Intel Xeon).", "HSE06 DFPT permittivity and Born charges with their ground state (40 atoms, 12 k-points, further k-points of its own for the field's response, spin-polarised): 17 min on 32 vCPUs (Intel Xeon).", "PBEsol+U single point (40 atoms, 24 k-points, spin-polarised): 80 s on 4 vCPUs (Intel Xeon).", "PBEsol+U single point (40 atoms, 90 k-points, spin-polarised): 68 s on 16 vCPUs (Intel Xeon).", "PBEsol+U relaxation (40 atoms, 24 k-points, spin-polarised, 5 steps): 17 s on 16 vCPUs (AMD EPYC).", "PBEsol+U single point with band energies, 3 runs (40 atoms, 90 k-points, spin-polarised): from 37 s (bands at 21 k-points) to 91 s (bands at 37 k-points) on 16 vCPUs, summing to 3.2 min.", "PBEsol+U DFPT Γ-point phonons, permittivity and Born charges with their ground state (40 atoms, 54 k-points, further k-points of its own for the field's response, spin-polarised): 21 min on 16 vCPUs (Intel Xeon).", "PBEsol+U single point with Berry-phase polarisation, 7 runs (40 atoms, 45 k-points, spin-polarised): 19 to 39 s each on 16 vCPUs (Intel Xeon), summing to 3.1 min.", "Together these used 57 vCPU-hours."]}}